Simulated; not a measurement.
{"formula": "NiPt", "space_group": "Cmmm", "property": "plasma frequency and Fermi velocity", "method": {"name": "r²SCAN", "program": "The DFT code and BoltzTraP2 26.3.1", "known_error": "In our tests on 28 metals, its plasma frequencies missed the measured ones by 13% in the median and were mostly too high, most of all in the magnets Fe and FeSn, at 1.7 and 2.6 times the measured."}, "notes": ["BoltzTraP2 interpolated the bands from 779 irreducible k-points. The sums over the Fermi surface are at 300 K, without spin–orbit coupling. The plasma frequency is Drude's, unscreened. All electrons are taken to have one mean free path λ, which isn't calculated. Correlations that make electrons heavier are left out.", "These are the figures of the magnetic order that is given, and can change much with that order.", "The remaining notes are on the crystal's structure and ground state.", "r²SCAN can give a metal moments that are too large, or that the real one lacks, and can choose the wrong order."], "caution": "The crystal's structure or ground state is in some doubt; see the notes after the results.", "structure": {"cell": {"a": 7.452, "b": 10.582, "c": 2.696}, "sites": [["Ni", "4g", 0.2367, 0, 0], ["Ni", "4j", 0, 0.116, 0.5], ["Pt", "4e", 0.25, 0.25, 0], ["Pt", "4j", 0, 0.3771, 0.5]], "relaxed_in": "r²SCAN", "starting_structure": "a calculated one from the Alexandria database"}, "values": {"plasma_frequency_eV": 5.26, "rms_fermi_velocity_1e5_m_per_s": 3.6, "resistivity_times_mean_free_path_1e-16_ohm_m2": 7.88, "lowest_plasma_frequency_eV": 4.48, "highest_plasma_frequency_eV": 6.2, "resistivity_times_mean_free_path_along_best_axis_1e-16_ohm_m2": 5.87, "resistivity_times_mean_free_path_along_worst_axis_1e-16_ohm_m2": 9.98, "spin_polarisation_of_current_percent": 25}, "ground_state": {"method": "r²SCAN", "program": "dft", "energy_above_hull_meV_per_atom": 105, "magnetic_order": "ferromagnetic"}, "notes_on_the_results": {"notes": ["The plasma frequency is 6.20 eV along c, 4.95 along b and 4.48 along a, with a root mean square of 5.26.", "The resistivity times λ is 5.87 × 10⁻¹⁶ Ω m² along c, 9.07 along b and 9.98 along a, with a harmonic mean of 7.88.", "The mean plasma frequency is 4.16 eV for the majority spin and 3.22 eV for the minority spin, which add in squares. In these sums the two spins have 0.23 and 0.85 states per eV and atom, with root-mean-square velocities of 6.11 and 2.49 × 10⁵ m/s. With one relaxation time, the current's spin polarisation is 25%, in favour of the majority spin.", "The remaining notes are on the crystal's structure and ground state.", "The crystal lies 105 meV per atom above another structure of this formula, one from the Materials Project in space group P4/mmm."]}, "run_times": {"this_property": ["r²SCAN single point with band energies, 6 runs (8 atoms, 864 k-points, spin-polarised): from 18 s (bands at 325 k-points) to 50 s (bands at 390 k-points) on 16 vCPUs, summing to 2.6 min.", "BoltzTraP2, band interpolation and Boltzmann transport, 3 runs (8 atoms): from 21 s (24 bands, 132 irreducible k-points) to 24 s (25 bands, 779 irreducible k-points) on 4 vCPUs (Intel Xeon), summing to 69 s.", "Together these used 46 vCPU-minutes."]}}